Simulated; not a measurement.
{"formula": "CrVF6", "space_group": "R-3", "property": "lattice thermal conductivity", "of": {"temperature_K": 300}, "method": {"name": "the phonons' Boltzmann equation with three-phonon, four-phonon and isotope scattering but none by spins, and wave-like tunnelling between branches, on forces from r²SCAN+U", "program": "The DFT code, phono3py 4.13 and FourPhonon 1.3, with our own scripts for the force constants", "known_error": "In our test of r²SCAN near 300 K on 44 crystals that are bonded in three dimensions, it lay typically 13% above single crystals' measured values and 50% above polycrystals', and one in ten was off by a factor of 2. None of those was a metal or a magnet, or held hydrogen."}, "notes": ["The conductivity is a mean over directions, for the perfect lattice as it is at 0 K, whether or not that survives to this temperature.", "The force constants were fitted to the forces in 170 randomly displaced supercells, with Born charges found by perturbation theory with PBEsol+U, on the crystal as relaxed in that, with a U of 2.8 eV on Cr and 2.4 eV on V.", "The forces are those of the ferromagnetic state that was calculated, at 0 K. Heat that the spins carry is left out, and so is their scattering of phonons. That scattering would lower the lattice's part, above all where the spins are disordered. In our test at 300 K, MnF₂, MnO and MnTe, and NiO and Fe₂O₃ with a U, came out at 0.7 to 1.4 times their measured conductivities, but Cr₂O₃ at 3.4 times.", "The strongest bonds set the cubic forces' share, which says little of a loosely held atom.", "The carriers' medians are weighted by the heat that each mode carries, and that of the free path needn't be the product of the other two. These medians follow whichever modes still carry the heat, so more scattering can raise them.", "Branches are counted from the lowest at each wavevector.", "The phonons' mesh has 1,089 wavevectors, and a listed mode's share of the heat is that of all its equivalent wavevectors together. The modes nearest Γ also stand for the longer waves that the mesh misses, so their shares, and those of the lowest frequencies, depend on the mesh.", "Tunnelling between branches is in the conductivity, and is left out of the shares of the heat and of the medians.", "The crystal is taken as perfectly ordered, and any mixing of its elements on one kind of site, as in a solid solution, would usually lower the conductivity, and greatly if their masses differ widely.", "The heat capacity and the diffusivity too are the vibrations' alone.", "Wavevectors q are in the reciprocal axes of the conventional cell.", "The remaining notes are on the crystal's structure and ground state.", "In our tests on five chlorides and bromides, the gap in r²SCAN with a U was up to 1.5 eV too narrow. We have tested no fluoride, whose gap may be several eV too narrow.", "r²SCAN+U can choose the wrong magnetic order, or give one to a crystal that really has none."], "structure": {"cell": {"a": 4.985, "c": 13.385}, "sites": [["Cr", "3a", 0, 0, 0], ["V", "3b", 0, 0, 0.5], ["F", "18f", 0.002, 0.3743, 0.749]], "relaxed_in": "r²SCAN+U (U = 1 eV on Cr and 1 eV on V)", "starting_structure": "a calculated one from the Alexandria database"}, "values": {"conductivity_W_per_m_K": 13, "conductivity_by_axis_W_per_m_K": {"a": 11, "b": 11, "c": 17}, "isotopically_pure_conductivity_W_per_m_K": 13, "conductivity_in_100_nm_grains_W_per_m_K": 9.4, "conductivity_by_axis_within_one_100_nm_grain_W_per_m_K": {"a": 8.2, "b": 8.2, "c": 12}, "frequency_below_which_heat_is_carried_in_100_nm_grains_cm-1": {"50%": 103, "90%": 335}, "percent_of_heat_by_the_lowest_three_branches_in_100_nm_grains": 72, "lattice_thermal_diffusivity_mm2_per_s": 4.7, "isochoric_heat_capacity_MJ_per_m3_K": 2.78, "heat_carriers": {"median_free_path_nm": 27, "median_speed_km_per_s": 3.7, "median_lifetime_ps": 7.1, "percent_of_heat_capacity_that_carries_half_the_heat": 2.5}, "frequency_below_which_heat_is_carried_cm-1": {"50%": 86, "90%": 260}, "percent_of_heat_by_frequency_cm-1": {"0 to 50": 25, "50 to 100": 35, "100 to 150": 20, "150 to 200": 5, "200 to 250": 5, "250 to 300": 2, "300 to 350": 3, "350 to 400": 2, "over 400": 4}, "percent_of_heat_by_branch": {"1": 35, "2": 29, "3": 15, "4": 1, "5": 2, "6": 2, "7 to 24": 17}, "modes_that_carry_the_most_heat": [{"branch": 1, "at": "q = (1/11, 0, 0)", "equivalent_wavevectors": 6, "frequency_cm-1": 23, "speed_km_per_s": 4.5, "lifetime_ps": 60, "percent_of_heat": 3.7}, {"branch": 2, "at": "q = (1/11, 0, 0)", "equivalent_wavevectors": 6, "frequency_cm-1": 25, "speed_km_per_s": 4.2, "lifetime_ps": 59, "percent_of_heat": 3.2}, {"branch": 2, "at": "q = (0, 1/11, 1/3)", "equivalent_wavevectors": 6, "frequency_cm-1": 34, "speed_km_per_s": 4.1, "lifetime_ps": 53, "percent_of_heat": 2.8}, {"branch": 3, "at": "q = (1/11, 0, 0)", "equivalent_wavevectors": 6, "frequency_cm-1": 37, "speed_km_per_s": 6.2, "lifetime_ps": 22, "percent_of_heat": 2.6}, {"branch": 3, "at": "q = (0, 0, 1/3)", "equivalent_wavevectors": 2, "frequency_cm-1": 47, "speed_km_per_s": 5.6, "lifetime_ps": 32, "percent_of_heat": 1.4}, {"branch": 1, "at": "q = (0, 1/11, 1/3)", "equivalent_wavevectors": 6, "frequency_cm-1": 30, "speed_km_per_s": 3.1, "lifetime_ps": 40, "percent_of_heat": 1.2}, {"branch": 3, "at": "q = (1/11, 0, 1/3)", "equivalent_wavevectors": 6, "frequency_cm-1": 60, "speed_km_per_s": 5.4, "lifetime_ps": 13, "percent_of_heat": 1.2}, {"branch": 2, "at": "q = (1/11, 1/11, 1/3)", "equivalent_wavevectors": 6, "frequency_cm-1": 49, "speed_km_per_s": 4.8, "lifetime_ps": 19, "percent_of_heat": 1.1}], "heat_capacity_weighted_anharmonic_linewidth_percent_of_frequency": 1.7, "cubic_forces_at_classical_thermal_displacements_percent_of_harmonic": 18, "four_phonon_percent_of_heat_carrying_phonons_scattering": 7, "tunnelling_percent_of_conductivity": 4}, "ground_state": {"method": "r²SCAN+U", "program": "dft", "energy_above_hull_meV_per_atom": 0, "magnetic_order": "ferromagnetic"}, "notes_on_the_results": {"notes": ["The conductivity would be 8% higher without four-phonon scattering, and 1% lower in the relaxation-time approximation.", "Our own correction for the longest sound waves, which phono3py's mesh samples poorly, gives 8% of the conductivity.", "The grains' walls are taken to scatter every phonon. The conductivity in grains includes 0.46 W/(m K) of tunnelling, which was calculated again with the walls' scattering added to the modes' widths. The values by axis within one grain include tunnelling.", "Tunnelling isn't calculated again for the mean values without four-phonon scattering and with one isotope of each element, but is held at 0.46 W/(m K).", "By the fitted force constants, the lowest optical mode at Γ is 142 cm⁻¹, with 100% of its kinetic energy on F; and the lowest mode of the waves that double the cell, at q = (0, 1/2, 1), is 87 cm⁻¹, with 46% of its kinetic energy on F, 28% on Cr and 26% on V. A mode can be low because its atoms are heavy, so these shares needn't show which atom is held most loosely.", "A separate calculation of its harmonic spectrum, by frozen waves, found no imaginary mode at its own wavevectors."]}, "run_times": {"this_property": ["Drawing of randomly displaced supercells: 1 s on 4 vCPUs (AMD EPYC).", "r²SCAN+U single point, 158 runs (spin-polarised): from 11 s (24 atoms, 24 k-points) to 2.8 min (40 atoms, 16 k-points) on 16 vCPUs, summing to 82 min.", "r²SCAN+U single point, 16 runs (24 atoms, 18 k-points, spin-polarised): 33 s to 1.8 min each on 4 vCPUs (AMD EPYC), summing to 16 min.", "PBEsol+U single point, 5 runs (8 atoms, spin-polarised): from 5 s (4×4×4 k-mesh, light settings) to 15 s (432 k-points) on 4 vCPUs (AMD EPYC), summing to 42 s.", "PBEsol+U search for the lowest filling of the orbitals, 2 runs (8 atoms, 3×3×3 k-mesh, spin-polarised, light settings): 3 to 12 s each on 4 vCPUs (AMD EPYC).", "PBEsol+U relaxation (8 atoms, 98 k-points, spin-polarised, 6 steps): 13 s on 4 vCPUs (AMD EPYC).", "PBEsol+U single point with band energies, 3 runs (8 atoms, 432 k-points, spin-polarised): from 15 s (bands at 40 k-points) to 20 s (bands at 93 k-points) on 4 vCPUs (AMD EPYC), summing to 51 s.", "PBEsol+U DFPT permittivity and Born charges with their ground state (8 atoms, 196 k-points, 256-point k-mesh for the field's response in a reduced basis, 840-point k-mesh for the sum of the electric susceptibility, spin-polarised): 1.7 min on 16 vCPUs (AMD EPYC).", "phono3py and FourPhonon, phonon Boltzmann transport with three-phonon scattering and randomly sampled four-phonon processes, after a fit of force constants to given forces (8 atoms, 1,089 three-phonon q-points): 3.1 min on 16 vCPUs (AMD EPYC).", "Together these used 24 vCPU-hours."]}}